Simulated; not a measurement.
{"formula": "Mg2Cd3TeS4", "space_group": "I-4m2", "property": "Seebeck coefficient against doping and temperature", "of": {"carriers": "electrons"}, "method": {"name": "Boltzmann equation at a constant relaxation time, on HSE06's bands with spin–orbit coupling, as our own script fitted them to its levels and r²SCAN's", "program": "The DFT code and BoltzTraP2 26.3.1", "known_error": "In our only tests with gaps over 1 eV in r²SCAN, on three oxides and TiCoSb, whose gaps reach 2.2 eV, it fell short of all 14 measured coefficients, typically by a third. Our checks add no k-points between the lines that a note describes, so a value can occasionally be off by several times what they show, above all where many bands cross near an edge, as in a supercell."}, "notes": ["Each mass is that of one parabolic band with as many electrons and the same conductivity or Seebeck coefficient.", "The values without an axis are for grains of all orientations side by side.", "While one sign of carrier conducts, the coefficient depends on how the relaxation time changes with energy, and not on its length. The second set of values has scattering in proportion to the density of states, which in doped crystals missed measurements by more, nearly always falling short, and sometimes had the wrong sign.", "The highest power factor is sought among the dopings of 10¹⁷ to 10²¹ per cm³ that give the coefficient the carriers' own sign, and leave the Fermi level within 0.5 eV of the gap.", "Doping only moves the Fermi level in the static crystal's bands, which is crude at 10²¹ per cm³. Phonon drag and polarons are left out, and whether the crystal can be so doped or so heated isn't calculated.", "The remaining notes are on the crystal's structure and ground state.", "The gap in r²SCAN+rVV10 is typically 20 to 30% too narrow, by our tests."], "caution": "Some of these results are doubtful; see the notes after them.", "values": {"net_doping_per_cm3": [1e+18, 1e+19, 1e+20, 1e+21], "seebeck_coefficient_microvolt_per_K": {"300 K": [-286, -115, -30, null], "600 K": [-376, -189, -60, null], "900 K": [-431, -239, -87, null]}, "seebeck_coefficient_with_scattering_by_density_of_states_microvolt_per_K": {"300 K": [-240, -80, -12, null], "600 K": [-325, -142, -27, null], "900 K": [-376, -186, -44, null]}, "seebeck_coefficient_by_axis_microvolt_per_K": {"a": {"300 K": [-286, -115, -30, null], "600 K": [-376, -189, -60, null], "900 K": [-431, -239, -87, null]}, "c": {"300 K": [-288, -116, -31, null], "600 K": [-378, -191, -60, null], "900 K": [-432, -240, -85, null]}}, "conductivity_over_relaxation_time_1e18_per_ohm_m_s": {"300 K": [0.14, 1.3, 11, null], "600 K": [0.13, 1.3, 11, null], "900 K": [0.12, 1.2, 10, null]}, "conductivity_over_relaxation_time_by_axis_1e18_per_ohm_m_s": {"a": {"300 K": [0.14, 1.3, 11, null], "600 K": [0.13, 1.3, 10, null], "900 K": [0.12, 1.2, 10, null]}, "c": {"300 K": [0.14, 1.3, 11, null], "600 K": [0.13, 1.3, 11, null], "900 K": [0.13, 1.2, 11, null]}}, "undoped_seebeck_coefficient_microvolt_per_K": {"900 K": -447}, "undoped_seebeck_coefficient_with_scattering_by_density_of_states_microvolt_per_K": {"900 K": -919}, "undoped_seebeck_coefficient_by_axis_microvolt_per_K": {"a": {"900 K": -254}, "c": {"900 K": -1006}}, "undoped_conductivity_over_relaxation_time_1e18_per_ohm_m_s": {"900 K": 0.00021}, "undoped_conductivity_over_relaxation_time_by_axis_1e18_per_ohm_m_s": {"a": {"900 K": 0.00023}, "c": {"900 K": 0.00016}}, "undoped_carriers_of_each_sign_per_cm3": {"900 K": 1300000000000000.0}, "fermi_level_above_the_conduction_band_bottom_eV": {"300 K": [-0.02, 0.08, 0.35, null], "600 K": [-0.09, 0.05, 0.34, null], "900 K": [-0.19, 0.0, 0.32, null]}, "conductivity_mass_in_electron_masses": {"300 K": [0.2, 0.21, 0.26, null], "600 K": [0.22, 0.22, 0.26, null], "900 K": [0.23, 0.23, 0.27, null]}, "seebeck_mass_in_electron_masses": {"300 K": [0.2, 0.2, 0.22, null], "600 K": [0.2, 0.2, 0.22, null], "900 K": [0.21, 0.21, 0.22, null]}, "highest_power_factor_over_relaxation_time_1e10_W_per_m_K2_s": {"300 K": 1.8, "600 K": 4.9, "900 K": 8.7}, "doping_at_that_power_factor_per_cm3": {"300 K": 7e+18, "600 K": 2e+19, "900 K": 4e+19}, "seebeck_coefficient_at_that_power_factor_microvolt_per_K": {"300 K": -135, "600 K": -134, "900 K": -139}, "gap_of_these_bands_eV": 1.68}, "structure": {"cell": {"a": 4.211, "c": 28.906}, "sites": [["Mg", "4e", 0, 0, 0.4066], ["Cd", "2a", 0, 0, 0], ["Cd", "4e", 0, 0, 0.1875], ["Te", "2c", 0, 0.5, 0.25], ["S", "4f", 0, 0.5, 0.0495], ["S", "4f", 0, 0.5, 0.6375]], "relaxed_in": "r²SCAN+rVV10", "starting_structure": "a calculated one, made by putting other elements into a structure from the Materials Project or the Crystallography Open Database and relaxing it with the learned potential PET-OMat"}, "ground_state": {"method": "r²SCAN+rVV10", "program": "dft", "energy_above_hull_meV_per_atom": 51, "magnetic_order": "none"}, "notes_on_the_results": {"notes": ["The bands are r²SCAN's, corrected by a fit to HSE06's own levels at 36 k-points. Near the edges the fit misses a point that is left out of it by about 1 meV, on average.", "The bands have a gap of 1.68 eV, against a gap of 1.31 eV in r²SCAN with spin–orbit coupling.", "The sums count the calculated bands' states within 1.2 eV of the band edges, with BoltzTraP2's limit on the Fermi function's argument (fd._FD_XMAX) set to 60. For the second set, our script finds the mean squared velocity at each energy in bins of 0.005 meV, on up to eight randomly shifted k-meshes.", "BoltzTraP2 interpolated the bands from 291 k-points that symmetry leaves distinct, and misses further points near the edges by about 1 meV. The crystal's lattice planes lie up to 14.5 Å apart, so each k-point near a band edge was put on a line of 12 across the zone, at right angles to those planes. As a check, the sums were repeated with lines of half as many, and with a Fourier series that is smoother from one line to the next, each time with other random shifts. That changes the given tables of Seebeck coefficients and conductivities by 3% or less, with a coefficient's size taken as at least 86 μV/K and at most 500.", "The undoped values hang on the gap, and the coefficient above all on the assumption that electrons and holes have the same relaxation time. At 900 K they hold only for a perfect crystal, since a real one's defects can outnumber so few carriers. At 300 and 600 K so few carriers cross the gap that they aren't given.", "A null Seebeck coefficient at one doping is where the Fermi level would lie over 0.5 eV beyond the gap, which wasn't calculated."]}, "run_times": {"this_property": ["r²SCAN single point, 2 runs (10 atoms): 8 s (49 k-points) and 33 s (243 k-points) on 4 vCPUs (Intel Xeon).", "r²SCAN single point with band energies, 2 runs (10 atoms, 49 k-points): 5 s (bands at 8 k-points) and 15 s (bands at 34 k-points) on 4 vCPUs (AMD EPYC).", "r²SCAN+SOC single point with band energies, 4 runs (10 atoms, 49 k-points): from 19 s (bands at 30 k-points) to 71 s (bands at 88 k-points) on 16 vCPUs, summing to 3.3 min.", "r²SCAN+SOC single point with band energies (10 atoms, 49 k-points, bands at 6 k-points): 30 s on 4 vCPUs (AMD EPYC).", "Gaussian-process model of a hybrid's correction to the bands, 3 runs: 1 to 2 s each on 4 vCPUs (AMD EPYC), summing to 4 s.", "HSE06+SOC single point with band energies, 2 runs (10 atoms, 25 k-points, light settings): 4.2 min (bands at 12 k-points) and 5.2 min (bands at 18 k-points) on 16 vCPUs (AMD EPYC).", "BoltzTraP2, band interpolation and Boltzmann transport, 3 runs (10 atoms, 8 bands): from 7 s (291 irreducible k-points) to 10 s (231 irreducible k-points) on 4 vCPUs (AMD EPYC), summing to 26 s.", "Together these used 3.5 vCPU-hours."]}}